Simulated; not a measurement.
{"formula": "InUCl5", "space_group": "C2/c", "property": "band gap", "method": {"name": "HSE06, without phonons or spin–orbit coupling", "program": "dft", "known_error": "We have no test on such magnets, and in our tests on four magnetic dioxides of actinides HSE06 missed the measured gap by 0.3 eV on average."}, "notes": ["Spin–orbit coupling, which is left out, splits a partly filled f shell, and may change this gap markedly.", "Coordinates of k are in the reciprocal axes of the conventional cell.", "The remaining notes are on the crystal's structure and ground state.", "The ground state's moments on uranium are the spins alone, without the orbital moments that spin–orbit coupling brings. The real moments on uranium, and their order, may be quite different, or they may vanish.", "r²SCAN+U can choose the wrong magnetic order, or give one to a crystal that really has none."], "caution": "The crystal's structure or ground state is in some doubt; see the notes after the results.", "values": {"band_gap_eV": 2.95, "gap_type": "direct", "valence_top_at": "Γ", "conduction_bottom_at": "Γ", "least_direct_gap_eV": 2.95, "band_gap_with_spin_orbit_eV": null, "sizes_of_the_largest_moments_within_atomic_spheres_μB": {"U": 1.86}}, "structure": {"cell": {"a": 11.321, "b": 8.924, "c": 10.492, "beta": 108.95}, "sites": [["In", "4e", 0, 0.4801, 0.25], ["U", "4a", 0, 0, 0], ["Cl", "4e", 0, 0.0894, 0.25], ["Cl", "8f", 0.0571, 0.2778, 0.5746], ["Cl", "8f", 0.2335, 0.0652, 0.0669]], "relaxed_in": "r²SCAN+U (U = 1 eV on uranium)", "starting_structure": "a calculated one from the Alexandria database"}, "ground_state": {"method": "r²SCAN+U", "program": "dft", "energy_above_hull_meV_per_atom": 101, "band_gap_eV": 1.78, "band_gap_with_spin_orbit_eV": 1.68, "magnetic_order": "antiferromagnetic", "kind_of_order_is_decided_in_this_method": false}, "notes_on_the_results": {"notes": ["The conduction bands are as low at the zone-boundary point k = (0, 0, 0.5), to within 0.01 eV.", "HSE06 with spin–orbit coupling isn't set up here for magnets. The change that the coupling makes in r²SCAN+U would leave a gap of 2.85 eV, but what it does to this partly filled shell there needn't hold in HSE06.", "The remaining notes are on the crystal's structure and ground state.", "The magnetic order is undecided, since the lowest states are too close to rank with confidence.", "The gap depends on the order: in r²SCAN+U and on the same k-points, another state, with a net moment of 2.0 μB per formula unit, has a gap that is 0.15 eV narrower."]}, "run_times": {"this_property": ["HSE06 single point with band energies (14 atoms, 16 k-points, bands at 3 k-points, spin-polarised): 62 min on 16 vCPUs (Intel Xeon).", "HSE06 single point with band energies (14 atoms, 16 k-points, bands at 4 k-points, spin-polarised): 15 min on 32 vCPUs (Intel Xeon).", "PBEsol+U single point, 2 runs (14 atoms, 9 k-points, spin-polarised): 21 to 92 s each on 4 vCPUs (Intel Xeon).", "PBEsol+U single point (14 atoms, 9 k-points, spin-polarised): 46 s on 16 vCPUs (AMD EPYC).", "PBEsol+U search for the lowest filling of the orbitals (14 atoms, 9 k-points, spin-polarised, light settings): 7.5 min on 4 vCPUs (Intel Xeon).", "Together these used 25 vCPU-hours."]}}